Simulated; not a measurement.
{"formula": "K3P6N11", "space_group": "P4_132", "property": "point defect", "of": {"defect": "C on N's site", "site": ["N", "8c", 0.2037, 0.2037, 0.2037]}, "method": {"name": "HSE06 supercell at one k-point, with the atoms held where r²SCAN left them after a search in PBEsol, and corrected for its size", "program": "VASP 6.6.1, with our DFT code for the band gap and the permittivities, and pydefect 0.10.1 for the correction"}, "notes": ["Only the nearest neighbours are listed, so longer bonds may be left out.", "The remaining notes are on the crystal's structure and ground state.", "The gap in r²SCAN is typically 20 to 30% too narrow, by our tests."], "caution": "Some of these results are doubtful; see the notes after them.", "structure": {"cell": {"a": 10.409}, "sites": [["K", "4a", 0.375, 0.375, 0.375], ["K", "8c", 0.7506, 0.7506, 0.7506], ["P", "24e", 0.0334, 0.8221, 0.5516], ["N", "8c", 0.2037, 0.2037, 0.2037], ["N", "12d", 0.125, 0.1976, 0.4476], ["N", "24e", 0.0139, 0.3556, 0.2791]], "relaxed_in": "r²SCAN", "starting_structure": "a calculated one from the Materials Project"}, "values": {"host_band_gap_eV": 5.39, "stable_charges": [1, 0, -1], "transition_levels": [{"charges": "+1/0", "above_valence_band_eV": 0.29, "below_conduction_band_eV": 5.1}, {"charges": "0/-1", "above_valence_band_eV": 1.86, "below_conduction_band_eV": 3.54}]}, "ground_state": {"method": "r²SCAN", "program": "our DFT code", "energy_above_hull_meV_per_atom": 0, "magnetic_order": "none"}, "notes_on_the_results": {"notes": ["Charges from +1 to −1 were calculated, in a supercell of 80 atoms whose images lie 10.4 Å apart. There, at one mean-value k-point, away from Γ, VASP relaxed eleven defect structures with PBEsol, and then, with r²SCAN, the best at each charge that the defect held. A relaxation stops, often at its first step in the second functional, once it is predicted to gain under 4 meV more in the first or 8 meV in the second, and that gain is counted. One that runs out of steps may have up to 50 meV left. The size correction (after Kumagai and Oba) uses a static permittivity of 8.5. Of three sites it is on the one that is lowest at a charge of −1, by 0.86 and 1.17 eV in PBEsol. Its other charges were started only there, and on another site its levels may differ.", "VASP then ran HSE06 on three of the defect's structures and on the perfect cell, with the atoms held. Those are the states that were stable in r²SCAN or might become so, and the hybrid hasn't tested any other charge. The valence-band top is the perfect cell's highest level, moved by r²SCAN's step from its k-point to the true top, and the gap of 5.4 eV is HSE06's by our DFT code.", "As the Fermi level rises through the gap, the defect's charge goes from +1 to 0, then −1. (+1/0) lies 0.29 eV above the valence-band top and 5.10 eV below the conduction-band bottom. (0/−1) lies 1.86 eV above the valence-band top and 3.54 eV below the conduction-band bottom.", "Counting from the valence-band top, the study from r²SCAN's energies, in the same gap, has (+1/0) at 0.53 eV; (0/−1) at 2.01 eV.", "At a charge of −1, it has 3 P at 1.71 Å, where N had 3 P at 1.71 Å. At a charge of 0, with one unpaired electron and 58% of the atoms' spin on one C, it has 3 P at 1.76 Å, where N had 3 P at 1.71 Å. At a charge of +1, it has 3 P at 1.77 Å, where N had 3 P at 1.71 Å.", "HSE06 often makes so wide a gap too narrow, by a few tenths of an eV or, in the widest, by over 2 eV, so levels may lie further from one edge or both than is given, and one just inside the true gap may be missed."], "on_the_method": {"known_error": "Only two deep acceptors' levels were checked, which were 0.06 and 0.13 eV deeper than measured."}}, "run_times": {"this_property": ["Our DFT code, r²SCAN single point (80 atoms, 3×3×3 k-mesh): 14 s on 16 vCPUs (Intel Xeon).", "Our DFT code, HSE06 single point (80 atoms, 4 k-points): 1.7 min on 32 vCPUs (Intel Xeon).", "Our DFT code, r²SCAN single point with band energies (80 atoms, 3×3×3 k-mesh, bands at 4 k-points): 13 s on 16 vCPUs (AMD EPYC).", "Our DFT code, r²SCAN DFPT Γ-point phonons, permittivity and Born charges with their ground state (80 atoms, 3×3×3 k-mesh, further k-points of its own for the field's response): 4.7 min on 16 vCPUs (AMD EPYC).", "pydefect, finite-size charge corrections, 12 runs: 2 s each on 4 vCPUs, summing to 24 s.", "Its runs, timed or not, include those on the perfect crystal, and the semilocal search for the defect's structures."]}}